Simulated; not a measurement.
{"formula": "Rb3IO4", "space_group": "Imm2", "property": "band gap", "method": {"name": "HSE06, without phonons or spin–orbit coupling, but for the values that name the coupling", "program": "dft", "known_error": "In our tests on 150 semiconductors to which it gave 1 to 4 eV, HSE06 missed the measured gap by 0.3 eV on average, and was up to about 1 eV too narrow in ionic ones."}, "notes": ["The change that spin–orbit coupling makes to the gap is from HSE06 made self-consistent with it.", "Coordinates of k are in the reciprocal axes of the conventional cell."], "structure": {"cell": {"a": 6.269, "b": 9.445, "c": 5.885}, "sites": [["Rb", "2a", 0, 0, 0], ["Rb", "4d", 0, 0.2451, 0.478], ["I", "2b", 0, 0.5, 0.9684], ["O", "4c", 0.268, 0, 0.659], ["O", "4d", 0, 0.2942, 0.9629]], "relaxed_in": "r²SCAN", "starting_structure": "a calculated one from the Alexandria database"}, "values": {"band_gap_eV": 3.57, "gap_type": "direct", "valence_top_at": "zone-boundary point k = (0.5, 0.5, 0)", "conduction_bottom_at": "zone-boundary point k = (0.5, 0.5, 0)", "least_direct_gap_eV": 3.57, "band_gap_with_spin_orbit_eV": 3.56, "least_direct_gap_with_spin_orbit_eV": 3.56}, "ground_state": {"method": "r²SCAN", "program": "dft", "energy_above_hull_meV_per_atom": 77, "band_gap_eV": 2.71, "band_gap_with_spin_orbit_eV": 2.71, "magnetic_order": "none"}, "run_times": {"this_property": ["HSE06 single point with band energies, 2 runs (8 atoms): 14 s (3×3×3 k-mesh, bands at 1 k-point) and 23 s (48 k-points, bands at 5 k-points) on 16 vCPUs (Intel Xeon).", "HSE06+SOC single point with band energies (8 atoms, 3×3×3 k-mesh, bands at 1 k-point): 41 s on 16 vCPUs (Intel Xeon).", "Together these used 21 vCPU-minutes."]}}